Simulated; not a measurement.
{"series": "A free film of Hf0.5Zr0.5O2 with faces that come from the fluorite cube's {110}, 8 layers of cations thick, at its crystal's own lattice, with 3 × (O added as a peroxide) on each face of the cell", "what_changes": "the phase and its face", "about": "These values are gathered from the members' own records, and the series may have further members that aren't given here. A pair of members is compared in the methods that have both. The methods disagree on it if two put it in opposite orders, each by more than any stated margin, and it's otherwise too close to tell if one is within that margin. Signs are counted likewise. A percentage is null where the mean size is within the margin. Agreement between methods doesn't show that they're right.", "quantities": [{"quantity": "the mean surface energy of its two faces, against free O2 at 0 K, in J/m²", "methods_and_checks": ["Single points, in VASP unless another code is named, on r²SCAN+rVV10 structures that the learned potential PET-MAD searched, at 0 K with static nuclei. One-shot HSE06 is HSE06's energy and levels on r²SCAN+rVV10's orbitals, without self-consistency. It hasn't been checked against measurements. A search with twice the effort, from another seed, found a lower form, by over 0.02 J/m², in 3 of 34 films with an ending or moved ions that keep their phase. The largest gain was 0.09 J/m², or 8% of their mean surface energy. The records give the forms so found, but a film with no such start may have missed as much."], "members": [{"member": "monoclinic (P2₁/c), (-101)", "note": "The bare film that its change counts from lies on another cut of the crystal, so that change includes rearranging the film from one cut to the other.", "r²SCAN+rVV10": 2.261, "r²SCAN": 2.156, "PBEsol": 1.859, "LDA": 1.718, "one-shot HSE06": 2.206}, {"member": "monoclinic (P2₁/c), (011)", "note": "It lies on another cut of the crystal than the one that breaks the fewest bonds, on which it ended higher or left its phase. Like films may lie on either cut, and a difference between them can be mainly due to that. The bare film that its change counts from lies on another cut of the crystal, so that change includes rearranging the film from one cut to the other.", "r²SCAN+rVV10": 2.425, "r²SCAN": 2.346, "PBEsol": 2.042, "LDA": 1.877, "one-shot HSE06": 2.447}, {"member": "monoclinic (P2₁/c), (110)", "r²SCAN+rVV10": 2.35, "r²SCAN": 2.265, "PBEsol": 1.952, "LDA": 1.766, "one-shot HSE06": 2.323}, {"member": "polar orthorhombic (Pca2₁), (011)", "note": "Its faces have over 11 μC/cm² of uncancelled charge. A triplet of the film was tried, and didn't converge. The bare film that its change counts from is only metastable, 0.35 J/m² over one that has left the phase, in r²SCAN+rVV10."}, {"member": "polar orthorhombic (Pca2₁), (101)", "note": "Its faces have over 11 μC/cm² of uncancelled charge. The bare film that its change counts from is only metastable, 0.21 J/m² over one that has left the phase, in r²SCAN+rVV10."}, {"member": "polar orthorhombic (Pca2₁), (110)", "r²SCAN+rVV10": 2.497, "r²SCAN": 2.379, "PBEsol": 2.061, "LDA": 1.9, "one-shot HSE06": 2.405}, {"member": "tetragonal (P4₂/nmc), (100)", "note": "A film that we count as having left this phase is 0.21 J/m² lower in r²SCAN+rVV10. Any faces with which it leaves its phase are passed over, so its faces needn't be those that it has at other thicknesses. The bare film that its change counts from is only metastable, 0.30 J/m² over one that has left the phase, in r²SCAN+rVV10.", "r²SCAN+rVV10": 2.357, "r²SCAN": 2.235, "PBEsol": 1.951, "LDA": 1.838, "one-shot HSE06": 2.263}, {"member": "tetragonal (P4₂/nmc), (112)", "r²SCAN+rVV10": 2.252, "r²SCAN": 2.127, "PBEsol": 1.854, "LDA": 1.753, "one-shot HSE06": 2.178}], "agreement": {"margin": 0.02, "all methods": {"on_each_member's_sign": {"agree": 6, "disagree": 0}, "on_each_pair's_order": {"agree": 11, "disagree": 3, "too_close_to_tell": 1}}, "r²SCAN against r²SCAN+rVV10": {"on_each_member's_sign": {"agree": 6, "disagree": 0}, "on_each_pair's_order": {"agree": 13, "disagree": 0, "too_close_to_tell": 2}, "mean_difference": -0.106, "mean_absolute_difference_as_percent_of_the_mean_size": 4.5, "mean_absolute_difference_in_changes_between_members_as_percent_of_their_mean_size": 20.5}, "PBEsol against r²SCAN+rVV10": {"on_each_member's_sign": {"agree": 6, "disagree": 0}, "on_each_pair's_order": {"agree": 12, "disagree": 0, "too_close_to_tell": 3}, "mean_difference": -0.404, "mean_absolute_difference_as_percent_of_the_mean_size": 17.1, "mean_absolute_difference_in_changes_between_members_as_percent_of_their_mean_size": 17.0}, "LDA against r²SCAN+rVV10": {"on_each_member's_sign": {"agree": 6, "disagree": 0}, "on_each_pair's_order": {"agree": 12, "disagree": 0, "too_close_to_tell": 3}, "mean_difference": -0.548, "mean_absolute_difference_as_percent_of_the_mean_size": 23.3, "mean_absolute_difference_in_changes_between_members_as_percent_of_their_mean_size": 40.0}, "one-shot HSE06 against r²SCAN+rVV10": {"on_each_member's_sign": {"agree": 6, "disagree": 0}, "on_each_pair's_order": {"agree": 12, "disagree": 1, "too_close_to_tell": 2}, "mean_difference": -0.0533, "mean_absolute_difference_as_percent_of_the_mean_size": 2.6, "mean_absolute_difference_in_changes_between_members_as_percent_of_their_mean_size": 46.1}}}, {"quantity": "the film's energy over the compound's usual crystal, against free O2 at 0 K, in meV per cation", "methods_and_checks": ["Single points, in VASP unless another code is named, on r²SCAN+rVV10 structures that the learned potential PET-MAD searched, at 0 K with static nuclei. One-shot HSE06 is HSE06's energy and levels on r²SCAN+rVV10's orbitals, without self-consistency. It hasn't been checked against measurements. A search with twice the effort, from another seed, found a lower form, by over 0.02 J/m², in 3 of 34 films with an ending or moved ions that keep their phase. The largest gain was 0.09 J/m², or 8% of their mean surface energy. The records give the forms so found, but a film with no such start may have missed as much."], "members": [{"member": "monoclinic (P2₁/c), (-101)", "note": "The bare film that its change counts from lies on another cut of the crystal, so that change includes rearranging the film from one cut to the other.", "r²SCAN+rVV10": 618.1, "r²SCAN": 589.3, "PBEsol": 508.0, "LDA": 469.6, "one-shot HSE06": 602.9}, {"member": "monoclinic (P2₁/c), (011)", "note": "It lies on another cut of the crystal than the one that breaks the fewest bonds, on which it ended higher or left its phase. Like films may lie on either cut, and a difference between them can be mainly due to that. The bare film that its change counts from lies on another cut of the crystal, so that change includes rearranging the film from one cut to the other.", "r²SCAN+rVV10": 711.3, "r²SCAN": 688.2, "PBEsol": 599.0, "LDA": 550.5, "one-shot HSE06": 717.6}, {"member": "monoclinic (P2₁/c), (110)", "r²SCAN+rVV10": 700.8, "r²SCAN": 675.4, "PBEsol": 581.8, "LDA": 526.5, "one-shot HSE06": 692.5}, {"member": "polar orthorhombic (Pca2₁), (011)", "note": "Its faces have over 11 μC/cm² of uncancelled charge. A triplet of the film was tried, and didn't converge. The bare film that its change counts from is only metastable, 0.35 J/m² over one that has left the phase, in r²SCAN+rVV10.", "r²SCAN+rVV10": 769.5, "r²SCAN": 749.0, "PBEsol": 657.6, "LDA": 599.8, "one-shot HSE06": 767.2}, {"member": "polar orthorhombic (Pca2₁), (101)", "note": "Its faces have over 11 μC/cm² of uncancelled charge. The bare film that its change counts from is only metastable, 0.21 J/m² over one that has left the phase, in r²SCAN+rVV10.", "r²SCAN+rVV10": 744.4, "r²SCAN": 722.6, "PBEsol": 644.2, "LDA": 600.1, "one-shot HSE06": 747.7}, {"member": "polar orthorhombic (Pca2₁), (110)", "r²SCAN+rVV10": 756.5, "r²SCAN": 738.6, "PBEsol": 647.7, "LDA": 589.7, "one-shot HSE06": 757.3}, {"member": "tetragonal (P4₂/nmc), (100)", "note": "A film that we count as having left this phase is 0.21 J/m² lower in r²SCAN+rVV10. Any faces with which it leaves its phase are passed over, so its faces needn't be those that it has at other thicknesses. The bare film that its change counts from is only metastable, 0.30 J/m² over one that has left the phase, in r²SCAN+rVV10.", "r²SCAN+rVV10": 776.7, "r²SCAN": 760.5, "PBEsol": 671.2, "LDA": 616.4, "one-shot HSE06": 780.6}, {"member": "tetragonal (P4₂/nmc), (112)", "r²SCAN+rVV10": 739.2, "r²SCAN": 722.7, "PBEsol": 637.1, "LDA": 586.1, "one-shot HSE06": 748.9}], "agreement": {"margin": 3.0, "all methods": {"on_each_member's_sign": {"agree": 8, "disagree": 0}, "on_each_pair's_order": {"agree": 25, "disagree": 1, "too_close_to_tell": 2}}, "r²SCAN against r²SCAN+rVV10": {"on_each_member's_sign": {"agree": 8, "disagree": 0}, "on_each_pair's_order": {"agree": 27, "disagree": 0, "too_close_to_tell": 1}, "mean_difference": -21.3, "mean_absolute_difference_as_percent_of_the_mean_size": 2.9, "mean_absolute_difference_in_changes_between_members_as_percent_of_their_mean_size": 9.4}, "PBEsol against r²SCAN+rVV10": {"on_each_member's_sign": {"agree": 8, "disagree": 0}, "on_each_pair's_order": {"agree": 28, "disagree": 0}, "mean_difference": -109.0, "mean_absolute_difference_as_percent_of_the_mean_size": 15.0, "mean_absolute_difference_in_changes_between_members_as_percent_of_their_mean_size": 12.7}, "LDA against r²SCAN+rVV10": {"on_each_member's_sign": {"agree": 8, "disagree": 0}, "on_each_pair's_order": {"agree": 26, "disagree": 1, "too_close_to_tell": 1}, "mean_difference": -160.0, "mean_absolute_difference_as_percent_of_the_mean_size": 22.0, "mean_absolute_difference_in_changes_between_members_as_percent_of_their_mean_size": 22.4}, "one-shot HSE06 against r²SCAN+rVV10": {"on_each_member's_sign": {"agree": 8, "disagree": 0}, "on_each_pair's_order": {"agree": 27, "disagree": 0, "too_close_to_tell": 1}, "mean_difference": -0.225, "mean_absolute_difference_as_percent_of_the_mean_size": 0.9, "mean_absolute_difference_in_changes_between_members_as_percent_of_their_mean_size": 16.8}}}, {"quantity": "the film's gap, in eV", "methods_and_checks": ["Single points, in VASP unless another code is named, on r²SCAN+rVV10 structures that the learned potential PET-MAD searched, at 0 K with static nuclei. One-shot HSE06 is HSE06's energy and levels on r²SCAN+rVV10's orbitals, without self-consistency. The crystals' ionisation energies in HSE06, one-shot or self-consistent, against 9 from photoemission on oxides and GaN: 7% off on average (our mark is 10%), and 3 are too large in size; the changes between them are 71% off (mark 50%), and 24 of 27 go the right way. This missed our marks. A search with twice the effort, from another seed, found a lower form, by over 0.02 J/m², in 3 of 34 films with an ending or moved ions that keep their phase. The largest gain was 0.09 J/m², or 8% of their mean surface energy. The records give the forms so found, but a film with no such start may have missed as much. One-shot gaps are wider than self-consistent ones by 10% in TiO2, 32% in CeO2, and within 5% of them in our other compounds that had both."], "members": [{"member": "monoclinic (P2₁/c), (-101)", "note": "The bare film that its change counts from lies on another cut of the crystal, so that change includes rearranging the film from one cut to the other.", "r²SCAN+rVV10": 3.36, "one-shot HSE06": 4.7}, {"member": "monoclinic (P2₁/c), (011)", "note": "It lies on another cut of the crystal than the one that breaks the fewest bonds, on which it ended higher or left its phase. Like films may lie on either cut, and a difference between them can be mainly due to that. The bare film that its change counts from lies on another cut of the crystal, so that change includes rearranging the film from one cut to the other.", "r²SCAN+rVV10": 3.4, "one-shot HSE06": 4.81}, {"member": "monoclinic (P2₁/c), (110)", "r²SCAN+rVV10": 3.02, "one-shot HSE06": 4.45}, {"member": "polar orthorhombic (Pca2₁), (011)", "note": "Its faces have over 11 μC/cm² of uncancelled charge. A triplet of the film was tried, and didn't converge. The bare film that its change counts from is only metastable, 0.35 J/m² over one that has left the phase, in r²SCAN+rVV10.", "r²SCAN+rVV10": 2.9, "one-shot HSE06": 4.33}, {"member": "polar orthorhombic (Pca2₁), (101)", "note": "Its faces have over 11 μC/cm² of uncancelled charge. The bare film that its change counts from is only metastable, 0.21 J/m² over one that has left the phase, in r²SCAN+rVV10.", "r²SCAN+rVV10": 1.94, "one-shot HSE06": 3.37}, {"member": "polar orthorhombic (Pca2₁), (110)", "r²SCAN+rVV10": 2.74, "one-shot HSE06": 4.06}, {"member": "tetragonal (P4₂/nmc), (100)", "note": "A film that we count as having left this phase is 0.21 J/m² lower in r²SCAN+rVV10. Any faces with which it leaves its phase are passed over, so its faces needn't be those that it has at other thicknesses. The bare film that its change counts from is only metastable, 0.30 J/m² over one that has left the phase, in r²SCAN+rVV10.", "r²SCAN+rVV10": 3.04, "one-shot HSE06": 4.5}, {"member": "tetragonal (P4₂/nmc), (112)", "r²SCAN+rVV10": 3.11, "one-shot HSE06": 4.61}], "agreement": {"margin": 0.05, "one-shot HSE06 against r²SCAN+rVV10": {"on_each_member's_sign": {"agree": 8, "disagree": 0}, "on_each_pair's_order": {"agree": 26, "disagree": 0, "too_close_to_tell": 2}, "mean_difference": 1.42, "mean_absolute_difference_as_percent_of_the_mean_size": 48.1, "mean_absolute_difference_in_changes_between_members_as_percent_of_their_mean_size": 13.7}}}, {"quantity": "the crystal's ionisation energy through the film's faces, as their mean, in eV", "methods_and_checks": ["Single points, in VASP unless another code is named, on r²SCAN+rVV10 structures that the learned potential PET-MAD searched, at 0 K with static nuclei. One-shot HSE06 is HSE06's energy and levels on r²SCAN+rVV10's orbitals, without self-consistency. The crystals' ionisation energies in HSE06, one-shot or self-consistent, against 9 from photoemission on oxides and GaN: 7% off on average (our mark is 10%), and 3 are too large in size; the changes between them are 71% off (mark 50%), and 24 of 27 go the right way. This missed our marks. A search with twice the effort, from another seed, found a lower form, by over 0.02 J/m², in 3 of 34 films with an ending or moved ions that keep their phase. The largest gain was 0.09 J/m², or 8% of their mean surface energy. The records give the forms so found, but a film with no such start may have missed as much. One-shot gaps are wider than self-consistent ones by 10% in TiO2, 32% in CeO2, and within 5% of them in our other compounds that had both."], "members": [{"member": "monoclinic (P2₁/c), (-101)", "note": "The bare film that its change counts from lies on another cut of the crystal, so that change includes rearranging the film from one cut to the other.", "r²SCAN+rVV10": 8.31, "one-shot HSE06": 9.04}, {"member": "monoclinic (P2₁/c), (011)", "note": "It lies on another cut of the crystal than the one that breaks the fewest bonds, on which it ended higher or left its phase. Like films may lie on either cut, and a difference between them can be mainly due to that. The bare film that its change counts from lies on another cut of the crystal, so that change includes rearranging the film from one cut to the other.", "r²SCAN+rVV10": 6.89, "one-shot HSE06": 7.62}, {"member": "monoclinic (P2₁/c), (110)", "r²SCAN+rVV10": 8.17, "one-shot HSE06": 8.91}, {"member": "polar orthorhombic (Pca2₁), (011)", "note": "Its faces have over 11 μC/cm² of uncancelled charge. A triplet of the film was tried, and didn't converge. The bare film that its change counts from is only metastable, 0.35 J/m² over one that has left the phase, in r²SCAN+rVV10."}, {"member": "polar orthorhombic (Pca2₁), (101)", "note": "Its faces have over 11 μC/cm² of uncancelled charge. The bare film that its change counts from is only metastable, 0.21 J/m² over one that has left the phase, in r²SCAN+rVV10."}, {"member": "polar orthorhombic (Pca2₁), (110)", "r²SCAN+rVV10": 8.95, "one-shot HSE06": 9.7}, {"member": "tetragonal (P4₂/nmc), (100)", "note": "A film that we count as having left this phase is 0.21 J/m² lower in r²SCAN+rVV10. Any faces with which it leaves its phase are passed over, so its faces needn't be those that it has at other thicknesses. The bare film that its change counts from is only metastable, 0.30 J/m² over one that has left the phase, in r²SCAN+rVV10.", "r²SCAN+rVV10": 8.86, "one-shot HSE06": 9.57}, {"member": "tetragonal (P4₂/nmc), (112)", "r²SCAN+rVV10": 8.86, "one-shot HSE06": 9.56}], "agreement": {"margin": 0.05, "one-shot HSE06 against r²SCAN+rVV10": {"on_each_member's_sign": {"agree": 6, "disagree": 0}, "on_each_pair's_order": {"agree": 14, "disagree": 0, "too_close_to_tell": 1}, "mean_difference": 0.727, "mean_absolute_difference_as_percent_of_the_mean_size": 8.7, "mean_absolute_difference_in_changes_between_members_as_percent_of_their_mean_size": 2.6}}}, {"quantity": "the energy of the change from the bare film, against free O2 at 0 K, in eV for each (O added as a peroxide)", "methods_and_checks": ["Single points, in VASP unless another code is named, on r²SCAN+rVV10 structures that the learned potential PET-MAD searched, at 0 K with static nuclei. One-shot HSE06 is HSE06's energy and levels on r²SCAN+rVV10's orbitals, without self-consistency. It hasn't been checked against measurements. A search with twice the effort, from another seed, found a lower form, by over 0.02 J/m², in 3 of 34 films with an ending or moved ions that keep their phase. The largest gain was 0.09 J/m², or 8% of their mean surface energy. The records give the forms so found, but a film with no such start may have missed as much."], "members": [{"member": "monoclinic (P2₁/c), (-101)", "note": "The bare film that its change counts from lies on another cut of the crystal, so that change includes rearranging the film from one cut to the other.", "r²SCAN+rVV10": 0.39, "r²SCAN": 0.458, "PBEsol": 0.332, "LDA": 0.102, "one-shot HSE06": 0.577}, {"member": "monoclinic (P2₁/c), (011)", "note": "It lies on another cut of the crystal than the one that breaks the fewest bonds, on which it ended higher or left its phase. Like films may lie on either cut, and a difference between them can be mainly due to that. The bare film that its change counts from lies on another cut of the crystal, so that change includes rearranging the film from one cut to the other.", "r²SCAN+rVV10": 0.42, "r²SCAN": 0.532, "PBEsol": 0.378, "LDA": 0.094, "one-shot HSE06": 0.704}, {"member": "monoclinic (P2₁/c), (110)", "r²SCAN+rVV10": 0.434, "r²SCAN": 0.548, "PBEsol": 0.398, "LDA": 0.101, "one-shot HSE06": 0.699}, {"member": "polar orthorhombic (Pca2₁), (011)", "note": "Its faces have over 11 μC/cm² of uncancelled charge. A triplet of the film was tried, and didn't converge. The bare film that its change counts from is only metastable, 0.35 J/m² over one that has left the phase, in r²SCAN+rVV10.", "r²SCAN+rVV10": 0.362, "r²SCAN": 0.466, "PBEsol": 0.318, "LDA": 0.019, "one-shot HSE06": 0.594}, {"member": "polar orthorhombic (Pca2₁), (101)", "note": "Its faces have over 11 μC/cm² of uncancelled charge. The bare film that its change counts from is only metastable, 0.21 J/m² over one that has left the phase, in r²SCAN+rVV10.", "r²SCAN+rVV10": 0.192, "r²SCAN": 0.287, "PBEsol": 0.168, "LDA": -0.089, "one-shot HSE06": 0.437}, {"member": "polar orthorhombic (Pca2₁), (110)", "r²SCAN+rVV10": 0.409, "r²SCAN": 0.503, "PBEsol": 0.36, "LDA": 0.089, "one-shot HSE06": 0.622}, {"member": "tetragonal (P4₂/nmc), (100)", "note": "A film that we count as having left this phase is 0.21 J/m² lower in r²SCAN+rVV10. Any faces with which it leaves its phase are passed over, so its faces needn't be those that it has at other thicknesses. The bare film that its change counts from is only metastable, 0.30 J/m² over one that has left the phase, in r²SCAN+rVV10.", "r²SCAN+rVV10": 0.352, "r²SCAN": 0.455, "PBEsol": 0.31, "LDA": 0.005, "one-shot HSE06": 0.556}], "agreement": {"margin": 0.03, "all methods": {"on_each_member's_sign": {"agree": 4, "disagree": 1, "too_close_to_tell": 2}, "on_each_pair's_order": {"agree": 11, "disagree": 0, "too_close_to_tell": 10}}, "r²SCAN against r²SCAN+rVV10": {"on_each_member's_sign": {"agree": 7, "disagree": 0}, "on_each_pair's_order": {"agree": 13, "disagree": 0, "too_close_to_tell": 8}, "mean_difference": 0.0986, "mean_absolute_difference_as_percent_of_the_mean_size": 27.0, "mean_absolute_difference_in_changes_between_members_as_percent_of_their_mean_size": 20.1}, "PBEsol against r²SCAN+rVV10": {"on_each_member's_sign": {"agree": 7, "disagree": 0}, "on_each_pair's_order": {"agree": 13, "disagree": 0, "too_close_to_tell": 8}, "mean_difference": -0.0421, "mean_absolute_difference_as_percent_of_the_mean_size": 11.5, "mean_absolute_difference_in_changes_between_members_as_percent_of_their_mean_size": 14.3}, "LDA against r²SCAN+rVV10": {"on_each_member's_sign": {"agree": 4, "disagree": 1, "too_close_to_tell": 2}, "on_each_pair's_order": {"agree": 13, "disagree": 0, "too_close_to_tell": 8}, "mean_difference": -0.32, "mean_absolute_difference_as_percent_of_the_mean_size": 87.5, "mean_absolute_difference_in_changes_between_members_as_percent_of_their_mean_size": 35.3}, "one-shot HSE06 against r²SCAN+rVV10": {"on_each_member's_sign": {"agree": 7, "disagree": 0}, "on_each_pair's_order": {"agree": 12, "disagree": 0, "too_close_to_tell": 9}, "mean_difference": 0.233, "mean_absolute_difference_as_percent_of_the_mean_size": 63.7, "mean_absolute_difference_in_changes_between_members_as_percent_of_their_mean_size": 49.0}}}, {"quantity": "the mean surface stress, in N/m", "methods_and_checks": ["Single points, in VASP unless another code is named, on r²SCAN+rVV10 structures that the learned potential PET-MAD searched, at 0 K with static nuclei. One-shot HSE06 is HSE06's energy and levels on r²SCAN+rVV10's orbitals, without self-consistency. It hasn't been checked against measurements. A search with twice the effort, from another seed, found a lower form, by over 0.02 J/m², in 3 of 34 films with an ending or moved ions that keep their phase. The largest gain was 0.09 J/m², or 8% of their mean surface energy. The records give the forms so found, but a film with no such start may have missed as much."], "members": [{"member": "monoclinic (P2₁/c), (-101)", "note": "The bare film that its change counts from lies on another cut of the crystal, so that change includes rearranging the film from one cut to the other.", "r²SCAN+rVV10": 0.44}, {"member": "monoclinic (P2₁/c), (011)", "note": "It lies on another cut of the crystal than the one that breaks the fewest bonds, on which it ended higher or left its phase. Like films may lie on either cut, and a difference between them can be mainly due to that. The bare film that its change counts from lies on another cut of the crystal, so that change includes rearranging the film from one cut to the other.", "r²SCAN+rVV10": 1.25}, {"member": "monoclinic (P2₁/c), (110)", "r²SCAN+rVV10": -1.75}, {"member": "polar orthorhombic (Pca2₁), (011)", "note": "Its faces have over 11 μC/cm² of uncancelled charge. A triplet of the film was tried, and didn't converge. The bare film that its change counts from is only metastable, 0.35 J/m² over one that has left the phase, in r²SCAN+rVV10."}, {"member": "polar orthorhombic (Pca2₁), (101)", "note": "Its faces have over 11 μC/cm² of uncancelled charge. The bare film that its change counts from is only metastable, 0.21 J/m² over one that has left the phase, in r²SCAN+rVV10."}, {"member": "polar orthorhombic (Pca2₁), (110)", "r²SCAN+rVV10": -1.55}, {"member": "tetragonal (P4₂/nmc), (100)", "note": "A film that we count as having left this phase is 0.21 J/m² lower in r²SCAN+rVV10. Any faces with which it leaves its phase are passed over, so its faces needn't be those that it has at other thicknesses. The bare film that its change counts from is only metastable, 0.30 J/m² over one that has left the phase, in r²SCAN+rVV10.", "r²SCAN+rVV10": 0.92}, {"member": "tetragonal (P4₂/nmc), (112)", "r²SCAN+rVV10": 0.98}]}, {"quantity": "the vacuum's level beside the polarisation's negative face, over that beside its positive one, in eV", "methods_and_checks": ["Single points, in VASP unless another code is named, on r²SCAN+rVV10 structures that the learned potential PET-MAD searched, at 0 K with static nuclei. One-shot HSE06 is HSE06's energy and levels on r²SCAN+rVV10's orbitals, without self-consistency. It hasn't been checked against measurements. A search with twice the effort, from another seed, found a lower form, by over 0.02 J/m², in 3 of 34 films with an ending or moved ions that keep their phase. The largest gain was 0.09 J/m², or 8% of their mean surface energy. The records give the forms so found, but a film with no such start may have missed as much."], "members": [{"member": "polar orthorhombic (Pca2₁), (011)", "note": "Its faces have over 11 μC/cm² of uncancelled charge. A triplet of the film was tried, and didn't converge. The bare film that its change counts from is only metastable, 0.35 J/m² over one that has left the phase, in r²SCAN+rVV10.", "r²SCAN+rVV10": 1.17, "r²SCAN": 1.17, "PBEsol": 1.06, "LDA": 1.06}, {"member": "polar orthorhombic (Pca2₁), (101)", "note": "Its faces have over 11 μC/cm² of uncancelled charge. The bare film that its change counts from is only metastable, 0.21 J/m² over one that has left the phase, in r²SCAN+rVV10.", "r²SCAN+rVV10": 1.91, "r²SCAN": 1.91, "PBEsol": 1.77, "LDA": 1.77}], "agreement": {"margin": 0.05, "all methods": {"on_each_member's_sign": {"agree": 2, "disagree": 0}, "on_each_pair's_order": {"agree": 1, "disagree": 0}}, "r²SCAN against r²SCAN+rVV10": {"on_each_member's_sign": {"agree": 2, "disagree": 0}, "on_each_pair's_order": {"agree": 1, "disagree": 0}, "mean_difference": 0.0, "mean_absolute_difference_as_percent_of_the_mean_size": 0.0, "mean_absolute_difference_in_changes_between_members_as_percent_of_their_mean_size": 0.0}, "PBEsol against r²SCAN+rVV10": {"on_each_member's_sign": {"agree": 2, "disagree": 0}, "on_each_pair's_order": {"agree": 1, "disagree": 0}, "mean_difference": -0.125, "mean_absolute_difference_as_percent_of_the_mean_size": 8.1, "mean_absolute_difference_in_changes_between_members_as_percent_of_their_mean_size": 4.1}, "LDA against r²SCAN+rVV10": {"on_each_member's_sign": {"agree": 2, "disagree": 0}, "on_each_pair's_order": {"agree": 1, "disagree": 0}, "mean_difference": -0.125, "mean_absolute_difference_as_percent_of_the_mean_size": 8.1, "mean_absolute_difference_in_changes_between_members_as_percent_of_their_mean_size": 4.1}}}, {"quantity": "the polar shift in the film's middle, as a percentage of the crystal's", "methods_and_checks": ["Single points, in VASP unless another code is named, on r²SCAN+rVV10 structures that the learned potential PET-MAD searched, at 0 K with static nuclei. One-shot HSE06 is HSE06's energy and levels on r²SCAN+rVV10's orbitals, without self-consistency. It hasn't been checked against measurements. A search with twice the effort, from another seed, found a lower form, by over 0.02 J/m², in 3 of 34 films with an ending or moved ions that keep their phase. The largest gain was 0.09 J/m², or 8% of their mean surface energy. The records give the forms so found, but a film with no such start may have missed as much."], "members": [{"member": "polar orthorhombic (Pca2₁), (011)", "note": "Its faces have over 11 μC/cm² of uncancelled charge. A triplet of the film was tried, and didn't converge. The bare film that its change counts from is only metastable, 0.35 J/m² over one that has left the phase, in r²SCAN+rVV10.", "r²SCAN+rVV10": 58.0}, {"member": "polar orthorhombic (Pca2₁), (101)", "note": "Its faces have over 11 μC/cm² of uncancelled charge. The bare film that its change counts from is only metastable, 0.21 J/m² over one that has left the phase, in r²SCAN+rVV10.", "r²SCAN+rVV10": 56.0}, {"member": "polar orthorhombic (Pca2₁), (110)", "r²SCAN+rVV10": 98.0}]}]}